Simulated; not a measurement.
{"formula": "In3Ga4Sn", "space_group": "Pmmn", "property": "Mössbauer parameters", "of": {"nucleus": "119Sn"}, "method": {"name": "r²SCAN", "program": "dft", "known_error": "In our tests its isomer shifts missed 27 measured ones by 0.12 mm/s on average, and its splittings were typically a quarter off, and too large for tin(II)."}, "notes": ["The parameters are for atoms at rest. Velocities are for the γ ray of 23.87 keV. The splitting has the sign of eQVzz, for the excited level's tabulated quadrupole moment Q of −132 mb (Stone, IAEA, INDC(NDS)-0833, 2021).", "The isomer shift is against CaSnO₃ or SnO₂, from the density at the nucleus by a straight line that is fitted to the measured shifts of 27 sites. How well it ranks similar crystals hasn't been tested.", "Spin–orbit coupling is left out, which can move the gradients at and beside In and Sn. In our tests it moved some heavy elements' by next to nothing, and Bi's in Bi₂Se₃ by over half.", "The remaining notes are on the crystal's structure and ground state.", "r²SCAN puts grey tin, the reference for Sn, about 0.1 eV per atom too far below white tin, the metal (against the real difference in Mehl et al., arXiv:2010.07168). So a metal's formation energy can be about 0.1 eV too high for each Sn atom, as our fit to measured intermetallics also finds, with a wide scatter. That changes its energy above the hull only where elemental Sn is a competing phase."], "structure": {"origin_choice": 2, "cell": {"a": 3.995, "b": 6.16, "c": 14.927}, "sites": [["In", "2a", 0.25, 0.25, 0.0512], ["In", "4e", 0.25, 0.5055, 0.8046], ["Ga", "2a", 0.25, 0.25, 0.6358], ["Ga", "2b", 0.25, 0.75, 0.0895], ["Ga", "4e", 0.25, 0.0413, 0.3472], ["Sn", "2b", 0.25, 0.75, 0.5106]], "relaxed_in": "r²SCAN", "starting_structure": "a calculated one from the Alexandria database"}, "values": {"sites": {"Sn": {"isomer_shift_mm_per_s": 2.88, "quadrupole_splitting_mm_per_s": -0.32, "Vzz_1e21_V_per_m2": 3.79, "asymmetry": 0.23, "Vzz_axis": "along b"}}}, "ground_state": {"method": "r²SCAN", "program": "dft", "energy_above_hull_meV_per_atom": 95, "magnetic_order": "none"}, "notes_on_the_results": {"notes": ["At Sn, a coarser mesh of k-points changes the quadrupole splitting by 0.04 mm/s.", "By Löwdin's projections, Sn's valence shell holds 1.56 s and 2.09 p electrons, of which the p orbital along the axis of Vzz holds 0.69 electrons, and the two across it 0.70 each on average. These counts move charge from anions to cations, so they compare only between sites with like neighbours, and to about 0.03 electron. In our tests an imbalance of under 0.2 electron followed the gradient poorly. In a few test crystals an s electron was worth about +3.6 mm/s of shift, and a p electron −0.4."]}, "run_times": {"this_property": ["r²SCAN single point with electric field gradients, 2 runs (16 atoms): 12 s (264 k-points) and 40 s (504 k-points) on 16 vCPUs (Intel Xeon).", "r²SCAN single point (16 atoms, 252 k-points): 43 s on 16 vCPUs (Intel Xeon).", "Together these used 25 vCPU-minutes."]}}